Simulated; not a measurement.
{"formula": "Ag2Au5Ge2", "space_group": "P-1", "property": "electric field gradients and quadrupole couplings", "method": {"name": "r²SCAN", "program": "dft", "known_error": "These runs use's own PAW data, which differ from the ground state's."}, "notes": ["The gradients are for atoms at rest. Vzz is the tensor's principal value of largest size. A coupling is the size of eQVzz/h, for the isotope's tabulated quadrupole moment Q (Stone, IAEA, INDC(NDS)-0833, 2021). A site's number counts its element's sites in the structure's order.", "Spin–orbit coupling is left out, which can move the gradients at and beside Au. In our tests it moved some heavy elements' by next to nothing, and Bi's in Bi₂Se₃ by over half."], "caution": "Some of these results are doubtful; see the notes after them.", "values": {"sites": {"Ag": {"Vzz_1e21_V_per_m2": -3.67, "asymmetry": 0.29}, "Au1": {"Vzz_1e21_V_per_m2": 10.8, "asymmetry": 0.77, "Vzz_axis": "at 48° to its shortest bond (to Ge)", "isotope": "197Au", "quadrupole_coupling_size_MHz": 143, "highest_NQR_line_MHz": 77.9}, "Au2": {"Vzz_1e21_V_per_m2": 5.95, "asymmetry": 0.55, "Vzz_axis": "at 60° to its shortest bond (to Ge)", "isotope": "197Au", "quadrupole_coupling_size_MHz": 78.8, "highest_NQR_line_MHz": 41.3}, "Au3": {"Vzz_1e21_V_per_m2": 5.93, "asymmetry": 0.8, "Vzz_axis": "at 65° to its shortest bond (to Ge)", "isotope": "197Au", "quadrupole_coupling_size_MHz": 78.5, "highest_NQR_line_MHz": 43.2}, "Ge": {"Vzz_1e21_V_per_m2": -4.09, "asymmetry": 0.77, "isotope": "73Ge", "quadrupole_coupling_size_MHz": 19.4, "highest_NQR_line_MHz": 3.08}}}, "structure": {"cell": {"a": 4.733, "b": 5.277, "c": 7.455, "alpha": 72.2, "beta": 88.5, "gamma": 68.5}, "sites": [["Ag", "2i", 0.1395, 0.795, 0.6818], ["Au", "1a", 0, 0, 0], ["Au", "2i", 0.2232, 0.5707, 0.3745], ["Au", "2i", 0.3116, 0.3429, 0.0655], ["Ge", "2i", 0.3762, 0.1889, 0.7394]], "relaxed_in": "r²SCAN", "starting_structure": "a calculated one from the Alexandria database"}, "ground_state": {"method": "r²SCAN", "program": "dft", "energy_above_hull_meV_per_atom": 122, "magnetic_order": "none"}, "notes_on_the_results": {"notes": ["By Löwdin's projections in the DFT code, Au1's d orbitals hold 9.73 electrons, and dxy + dx²−y² − (dxz + dyz)/2 − dz² is −0.01, with z along the axis of Vzz; Au2's d orbitals hold 9.67 electrons, and dxy + dx²−y² − (dxz + dyz)/2 − dz² is −0.03, with z along the axis of Vzz; Au3's d orbitals hold 9.70 electrons, and dxy + dx²−y² − (dxz + dyz)/2 − dz² is 0.00, with z along the axis of Vzz. These counts move charge from anions to cations, so they compare only between sites with like neighbours, and to about 0.03 electron. A positive imbalance makes Vzz more positive, but uneven p orbitals, which aren't counted, often outweigh it.", "The gradient at Au1, Au2 and Au3 is less sure than the known error says. Those of linear gold(I) were 11 to 38% too small, and those of square-planar gold(III) up to 1.9 mm/s off, most of all where the measured one is near zero.", "At Ag and Ge, a coarser mesh of k-points may change the gradient by up to a quarter, or by 0.04 × 10²¹ V/m² where it is small.", "The remaining notes are on the crystal's structure and ground state.", "Started from a learned potential's guess instead, DFT relaxes the crystal into another form, with space group P-1 and 18.39 Å³ per atom, which is 12 meV per atom lower, and which the energy above the hull doesn't count."]}, "run_times": {"this_property": ["r²SCAN single point with electric field gradients (9 atoms, 2,550 k-points): 3.3 min on 16 vCPUs (Intel Xeon).", "r²SCAN single point with electric field gradients on a coarser k-mesh as a check (9 atoms, 1,232 k-points): 1.8 min on 16 vCPUs (Intel Xeon).", "r²SCAN single point (9 atoms, 594 k-points): 43 s on 16 vCPUs (Intel Xeon).", "Together these used 93 vCPU-minutes."]}}